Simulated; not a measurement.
{"series": "The residual resistivity of amorphous Ru–Al–N with about 25 at.% N", "what_changes": "the share of Al, in place of Ru", "about": "These values are gathered from the members' own records, and the series may have further members that aren't given here. A pair of members is compared in the methods that have both. The methods disagree on it if two put it in opposite orders, each by more than any stated margin, and it's otherwise too close to tell if one is within that margin. Signs are counted likewise. A percentage is null where the mean size is within the margin. Agreement between methods doesn't show that they're right.", "quantities": [{"quantity": "the residual resistivity, in µΩ·cm", "methods_and_checks": ["The Kubo–Greenwood formula on plane-wave DFT in VASP, with our own extrapolation from an added scattering rate η to none, in three glasses of about 140 atoms that a learned potential quenched, with their atoms at rest after relaxations by a learned potential and then PBEsol. The cells' scatter leaves a value unsure by several per cent or more, in all the methods alike, so close members' order is unsure. We haven't tested the size of the glass's cell, or the speed of its quench. This method missed its lab check on glasses. r²SCAN (or PBEsol, for one with moments) was off by a factor of 1.5 on average, where our limit for passing is 1.35, against the measured resistivities of 14 amorphous alloys of transition metals with Si, Al or N. It was too low for 12 of them, and sevenfold too low for the richest in Si. It also put two of Ti with Si in the wrong order, among three pairs that differ only in composition. All were of two elements, only one had N, and none had Cu, Ru, Rh, Ir, B, C, O or two transition metals."], "members": [{"member": "15.0 at.% Al", "note": "Its elements have begun to part, on the scale of the whole cell, so the value may depend on the cell's size.", "r²SCAN": 170.0, "PBEsol": 163.0, "LDA": 162.0}, {"member": "30.0 at.% Al", "note": "Its elements have begun to part, on the scale of the whole cell, so the value may depend on the cell's size. A relaxation stopped early, with forces of up to 0.10 eV/Å and pressures of up to 0.1 GPa.", "r²SCAN": 262.0, "PBEsol": 244.0, "LDA": 243.0}, {"member": "45.0 at.% Al", "note": "Above about 300 µΩ·cm, localisation and the functionals' too small gaps matter, so the true value may be far higher. Its elements have begun to part, on the scale of the whole cell, so the value may depend on the cell's size. A relaxation stopped early, with forces of up to 0.09 eV/Å and pressures of up to 0.0 GPa.", "r²SCAN": 463.0, "PBEsol": 421.0, "LDA": 418.0}], "agreement": {"margin": 10.0, "all methods": {"on_each_member's_sign": {"agree": 3, "disagree": 0}, "on_each_pair's_order": {"agree": 3, "disagree": 0}}, "PBEsol against r²SCAN": {"on_each_member's_sign": {"agree": 3, "disagree": 0}, "on_each_pair's_order": {"agree": 3, "disagree": 0}, "mean_difference": -22.3, "mean_absolute_difference_as_percent_of_the_mean_size": 7.5, "mean_absolute_difference_in_changes_between_members_as_percent_of_their_mean_size": 11.9}, "LDA against r²SCAN": {"on_each_member's_sign": {"agree": 3, "disagree": 0}, "on_each_pair's_order": {"agree": 3, "disagree": 0}, "mean_difference": -24.0, "mean_absolute_difference_as_percent_of_the_mean_size": 8.0, "mean_absolute_difference_in_changes_between_members_as_percent_of_their_mean_size": 12.6}}}]}